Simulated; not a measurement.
{"formula": "CaPtGe", "space_group": "Imm2", "property": "band gap", "method": {"name": "HSE06, without phonons or spin–orbit coupling", "program": "dft", "known_error": "In our tests HSE06 closed several narrow gaps, of up to 0.3 eV, and an optical one of 0.75 eV. A zero can also be false where the real crystal has a lower symmetry."}, "structure": {"cell": {"a": 4.333, "b": 7.324, "c": 7.48}, "sites": [["Ca", "2a", 0, 0, 0], ["Ca", "2b", 0, 0.5, 0.0968], ["Pt", "4d", 0, 0.2084, 0.3866], ["Ge", "4d", 0, 0.312, 0.7137]], "relaxed_in": "r²SCAN", "starting_structure": "a calculated one from the Open Quantum Materials Database"}, "values": {"band_gap_eV": 0.0, "band_gap_with_spin_orbit_eV": null}, "ground_state": {"method": "r²SCAN", "program": "dft", "energy_above_hull_meV_per_atom": 0, "band_gap_eV": 0.0, "band_gap_with_spin_orbit_eV": 0.0, "magnetic_order": "none"}, "notes_on_the_results": {"notes": ["HSE06 with spin–orbit coupling wasn't run, since so plain a metal would have no gap with it either."]}, "run_times": {"this_property": ["HSE06 single point with band energies (6 atoms, 144 k-points, bands at 10 k-points): 25 s on 16 vCPUs (AMD EPYC)."]}}